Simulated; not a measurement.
{"formula": "Cu2CdSiS4", "space_group": "Pmn2_1", "property": "relaxed structure and ground state", "method": {"name": "BEEF-vdW", "program": "VASP 6.6.1", "in_general": "The crystal is relaxed with density functional theory in VASP, a plane-wave PAW code, using BEEF-vdW, a nonlocal van der Waals functional that was trained on molecules, solids and surfaces, with spin. DFT starts from a learned potential's guess (PET-MAD or PET-OMat) where that lies near the starting structure, and from the starting structure too where the guess goes far. A few collinear magnetic orders are tried wherever a moment survives, and the relaxation keeps the starting symmetry unless such an order lowers it. All this is at 0 K, for perfectly ordered crystals, without zero-point energy, spin–orbit coupling or a Hubbard U. VASP gives the energies, forces and stresses, and our own optimiser moves the atoms and the cell, with the stress corrected for the finite cutoff."}, "values": {"volume_Å3_per_atom": 20.02, "density_g_per_cm3": 4.1, "formation_energy_eV_per_atom": -0.525, "band_gap_eV": 1.0, "least_direct_gap_eV": 1.0, "magnetic_order": "none"}, "structure": {"cell": {"a": 7.713, "b": 6.553, "c": 6.338}, "sites": [["Cu", "4b", 0.2476, 0.1765, 0], ["Cd", "2a", 0, 0.3489, 0.4955], ["Si", "2a", 0, 0.6812, 0.9925], ["S", "2a", 0, 0.3634, 0.9023], ["S", "2a", 0, 0.7077, 0.332], ["S", "4b", 0.2226, 0.8392, 0.8668]], "relaxed_in": "BEEF-vdW", "starting_structure": "a calculated one from the Materials Project", "before_relaxation": {"space_group": "Pmn2_1", "cell": {"a": 7.661, "b": 6.495, "c": 6.284}, "sites": [["Cu", "4b", 0.2482, 0.1756, 0], ["Cd", "2a", 0, 0.349, 0.497], ["Si", "2a", 0, 0.6812, 0.993], ["S", "2a", 0, 0.3594, 0.9047], ["S", "2a", 0, 0.7099, 0.3356], ["S", "4b", 0.2239, 0.8411, 0.8655]]}}, "notes_on_the_results": {"notes": ["Relaxed Cu₂CdSiS₄: space group Pmn2_1, 16 atoms in the primitive cell, 20.02 Å³ per atom, 4.10 g/cm³", "Neighbours: Cu has 4 S (1 at 2.34, 2 at 2.35 and 1 at 2.37 Å) [CuS₄ tetrahedron, angles 102 to 113°]. Cd has 4 S (1 at 2.57, 1 at 2.58 and 2 at 2.60 Å) [CdS₄ tetrahedron]. Si has 4 S at 2.16 Å [SiS₄ tetrahedron]. S1 has 1 Si at 2.16 Å, 2 Cu at 2.35 Å and 1 Cd at 2.58 Å. S2 has 1 Si at 2.16 Å, 2 Cu at 2.35 Å and 1 Cd at 2.57 Å. S3 has 1 Si at 2.16 Å, 2 Cu at 2.34 and 2.37 Å and 1 Cd at 2.60 Å. The shortest Cu–Cd distance is 3.67 Å, Cu–Si 3.77 Å, Cu–Cu 3.82 Å and Cd–Si 3.83 Å.", "Formation energy: −0.525 eV per atom, from fcc Cu (space group Fm-3m), hcp Cd (space group P6_3/mmc), Si (space group Fd-3m) and orthorhombic S₈ (space group Fddd).", "Magnetism: no moments survive from a start with parallel spins.", "Band gap (BEEF-vdW): 1.00 eV, direct, at Γ."]}, "run_times": {"this_calculation": ["VASP, BEEF-vdW single point, 3 runs (16 atoms): from 49 s (72 k-points) to 99 s (3×3×3 k-mesh, spin-polarised, light settings) on 32 vCPUs, summing to 3.4 min.", "The learned potential PET-OMat, finite-difference Hessian to precondition DFT's relaxation (16 atoms): 10 s on 4 vCPUs (AMD EPYC).", "VASP, BEEF-vdW relaxation (16 atoms, 36 k-points, 5 steps): 5.3 min on 32 vCPUs (AMD EPYC).", "VASP, BEEF-vdW single point with band energies (16 atoms, 72 k-points, bands at 99 k-points): 1.9 min on 32 vCPUs (Intel Xeon).", "Together these used 5.7 vCPU-hours."]}}